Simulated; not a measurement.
{"formula": "BSF", "space_group": "P2_1/m", "property": "lattice thermal conductivity", "of": {"temperature_K": 300}, "method": {"name": "the phonons' Boltzmann equation with three-phonon, four-phonon and isotope scattering, and wave-like tunnelling between branches, on forces from r²SCAN+rVV10", "program": "The DFT code, phono3py 4.13 and FourPhonon 1.3, with our own scripts for the force constants", "known_error": "In our test of r²SCAN+rVV10 near 300 K on 14 crystals of layers or chains, and none of molecules, it was typically a factor of 1.4 from the measured value, and mostly too high."}, "notes": ["The crystal is taken as perfectly ordered, and any mixing of its elements on one kind of site, as in a solid solution, would usually lower the conductivity, and greatly if their masses differ widely.", "The conductivity is a mean over directions, for the perfect lattice as it is at 0 K, whether or not that survives to this temperature.", "The force constants were fitted to the forces in 244 randomly displaced supercells, with Born charges found by perturbation theory with r²SCAN.", "Across weak bonds the value is the least sure: in three layered crystals, other random supercells moved it by 11 to 24%, and the ratio of the best direction to the worst by up to 37%.", "The strongest bonds set the cubic forces' share, which says little of a loosely held atom.", "The carriers' medians are weighted by the heat that each mode carries, and that of the free path needn't be the product of the other two. These medians follow whichever modes still carry the heat, so more scattering can raise them.", "The carriers' speed along a direction is only its part that way, and the figures that name no direction are of the mean.", "Branches are counted from the lowest at each wavevector.", "The phonons' mesh has 1,881 wavevectors, and a listed mode's share of the heat is that of all its equivalent wavevectors together. The modes nearest Γ also stand for the longer waves that the mesh misses, so their shares, and those of the lowest frequencies, depend on the mesh. The four-phonon rates are sampled at random, so the lifetime and share of a mode that is scattered mostly that way can be far off.", "Tunnelling between branches is in the conductivity, and is left out of the shares of the heat and of the medians.", "The grains' walls are taken to scatter every phonon. The values by axis within one grain include tunnelling.", "Wavevectors q are in the reciprocal axes of the conventional cell.", "The remaining notes are on the crystal's structure and ground state.", "The gap in r²SCAN+rVV10 is typically 20 to 30% too narrow, by our tests."], "caution": "Some of these results are doubtful; see the notes after them.", "structure": {"cell": {"a": 4.895, "b": 3.068, "c": 5.971, "beta": 94.47}, "sites": [["B", "2e", 0.0291, 0.25, 0.3297], ["S", "2e", 0.2141, 0.25, 0.6422], ["F", "2e", 0.1891, 0.25, 0.1585]], "relaxed_in": "r²SCAN+rVV10", "starting_structure": "a calculated one from the Alexandria database"}, "values": {"conductivity_W_per_m_K": 6.7, "conductivity_by_axis_W_per_m_K": {"a": 0.7, "b": 18, "c": 1.4}, "isotopically_pure_conductivity_W_per_m_K": 6.9, "conductivity_in_100_nm_grains_W_per_m_K": 5.5, "conductivity_by_axis_within_one_100_nm_grain_W_per_m_K": {"a": 0.62, "b": 14, "c": 1.3}, "frequency_below_which_heat_is_carried_in_100_nm_grains_cm-1": {"50%": 156, "90%": 379}, "percent_of_heat_by_the_lowest_three_branches_in_100_nm_grains": 38, "lattice_thermal_diffusivity_mm2_per_s": 3.5, "isochoric_heat_capacity_MJ_per_m3_K": 1.94, "heat_carriers": {"median_free_path_nm": 11, "median_speed_km_per_s": 3.9, "median_lifetime_ps": 2.6, "percent_of_heat_capacity_that_carries_half_the_heat": 4.6}, "heat_carriers_along_the_best_direction": {"median_speed_km_per_s": 4.4, "median_lifetime_ps": 2.5, "percent_of_heat_capacity_that_carries_half_the_heat": 3.9}, "heat_carriers_along_the_worst_direction": {"median_speed_km_per_s": 1.7, "median_lifetime_ps": 3.8, "percent_of_heat_capacity_that_carries_half_the_heat": 0.52}, "frequency_below_which_heat_is_carried_cm-1": {"50%": 130, "90%": 379}, "percent_of_heat_by_frequency_cm-1": {"0 to 50": 13, "50 to 100": 31, "100 to 150": 11, "150 to 200": 6, "200 to 250": 3, "250 to 300": 7, "300 to 350": 13, "350 to 400": 7, "400 to 450": 3, "over 450": 4}, "percent_of_heat_by_branch": {"1": 8, "2": 11, "3": 25, "4": 13, "5": 8, "6": 1, "7 to 18": 32}, "modes_that_carry_the_most_heat": [{"branch": 3, "at": "q = (1/11, 1/19, 0)", "equivalent_wavevectors": 4, "frequency_cm-1": 51, "speed_km_per_s": 8.2, "lifetime_ps": 27, "percent_of_heat": 4.6}, {"branch": 3, "at": "q = (0, 1/19, 0)", "equivalent_wavevectors": 2, "frequency_cm-1": 50, "speed_km_per_s": 8.4, "lifetime_ps": 40, "percent_of_heat": 3.9}, {"branch": 3, "at": "q = (1/11, 1/19, −1/9)", "equivalent_wavevectors": 4, "frequency_cm-1": 53, "speed_km_per_s": 7.9, "lifetime_ps": 12, "percent_of_heat": 1.8}, {"branch": 3, "at": "q = (1/11, 1/19, 1/9)", "equivalent_wavevectors": 4, "frequency_cm-1": 52, "speed_km_per_s": 8.0, "lifetime_ps": 12, "percent_of_heat": 1.7}, {"branch": 3, "at": "q = (0, 1/19, 1/9)", "equivalent_wavevectors": 4, "frequency_cm-1": 51, "speed_km_per_s": 8.2, "lifetime_ps": 10, "percent_of_heat": 1.7}, {"branch": 3, "at": "q = (2/11, 1/19, 0)", "equivalent_wavevectors": 4, "frequency_cm-1": 55, "speed_km_per_s": 7.4, "lifetime_ps": 12, "percent_of_heat": 1.3}, {"branch": 3, "at": "q = (2/11, 1/19, 1/9)", "equivalent_wavevectors": 4, "frequency_cm-1": 57, "speed_km_per_s": 7.4, "lifetime_ps": 8.5, "percent_of_heat": 0.9}, {"branch": 3, "at": "q = (2/11, 1/19, −1/9)", "equivalent_wavevectors": 4, "frequency_cm-1": 57, "speed_km_per_s": 7.0, "lifetime_ps": 6.8, "percent_of_heat": 0.7}], "heat_capacity_weighted_anharmonic_linewidth_percent_of_frequency": 2.2, "cubic_forces_at_classical_thermal_displacements_percent_of_harmonic": 15, "four_phonon_percent_of_heat_carrying_phonons_scattering": 22, "tunnelling_percent_of_conductivity": 2}, "ground_state": {"method": "r²SCAN+rVV10", "program": "dft", "energy_above_hull_meV_per_atom": 73, "magnetic_order": "none"}, "notes_on_the_results": {"notes": ["The conductivity would be 51% higher without four-phonon scattering, and 8% lower in the relaxation-time approximation. The rise without four-phonon scattering is more than those collisions' share suggests, partly since it rests on modes with little other scattering, which are sampled coarsely.", "Our own correction for the longest sound waves, which phono3py's mesh samples poorly, gives 5% of the conductivity.", "By the fitted force constants, the lowest optical mode at Γ is 93 cm⁻¹, with 58% of its kinetic energy on F and 34% on S; and the lowest mode of the waves that double the cell, at q = (0, 0, 1/2), is 21 cm⁻¹, moving the atoms mostly along b, with 53% of its kinetic energy on S, 29% on F and 18% on B. Under 40 cm⁻¹ the fit can be off by tens of cm⁻¹, and can hide a weak instability. A mode can be low because its atoms are heavy, so these shares needn't show which atom is held most loosely.", "In its harmonic spectrum, by frozen waves, a mode at Γ or on the zone's boundary is too soft, beside the calculation's noise, to be sure of its frequency or that it's real.", "The remaining notes are on the crystal's structure and ground state.", "The crystal lies 73 meV per atom above another structure of this formula, one from our own calculations in space group P3m1, whose strongest bonds, judged by their lengths, form layers."]}, "run_times": {"this_property": ["Drawing of randomly displaced supercells: 1 s on 4 vCPUs (Intel Xeon).", "r²SCAN+rVV10 single point, 246 runs: from 5 s (18 atoms, 12 k-points) to 19 s (30 atoms, 12 k-points) on 4 vCPUs (Intel Xeon), summing to 37 min.", "r²SCAN+rVV10 single point, 2 runs (30 atoms, 18 k-points): 5 to 8 s each on 16 vCPUs (Intel Xeon).", "r²SCAN DFPT permittivity and Born charges with their ground state (6 atoms, 96 k-points, further k-points of its own for the field's response): 32 s on 4 vCPUs (Intel Xeon).", "phono3py and FourPhonon, phonon Boltzmann transport with three-phonon scattering and randomly sampled four-phonon processes, after a fit of force constants to given forces (6 atoms, 1,881 three-phonon q-points): 5.2 min on 16 vCPUs (AMD EPYC).", "Together these used 4.0 vCPU-hours."]}}